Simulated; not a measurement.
{"material": "amorphous La₀.₈Al₀.₂O₁.₅ on InGaAs₂", "family": "amorphous insulators on silicon, germanium and other cubic channels", "design": {"channel": "InGaAs2", "host": "La", "guest": "Al", "share": 0.2, "nitrogen": 0}, "what": "one cell of amorphous La₀.₈Al₀.₂O₁.₅", "formula": "Al8La32O60", "method": "Quenched from the melt with the learned potential PET-MAD, which also gave the vibrations, and relaxed with its cell in r²SCAN (our DFT code). The gap with vibrations is from one snapshot, so its difference from the gap at rest is noisy. A gap is at Γ. It passes over one filled level for every 20 anions, and up to as many empty ones that are spread over fewer than ten atoms. The optical permittivity is from r²SCAN in VASP.", "check_against_measurements": {"summary": "This method failed its check, against internal photoemission from one group on 12 channels and photoemission from seven groups on silicon. Between channels, a change in the insulator's conduction edge over the channel's valence edge was 0.68 eV off (root mean square), where 0.5 was allowed and predicting no change gives 0.70. A change of insulator was 0.69 eV off for electrons, against 0.64, and 0.87 for holes, against 0.92. Without silica, both were about twice as far off as predicting no change. Against internal photoemission, the conduction edges of insulators other than silica lay 0.5 eV too low on silicon, on average, and 0.5 eV too high on germanium. Barriers for holes were 0.7 eV too high on average, and Al₂O₃'s and HfO₂'s on silicon 0.9 to 2.3 eV too high. Nine of the alloy channels weren't compared, SiGe among them. The channel's gap, which the barrier for electrons subtracts, is unchecked, as are the density, the permittivity and the bonds.", "properties": {}}, "caveats": ["By our own rule, a cell is partly crystallised if its cations' strongest Bragg peak is over half a perfect crystal's. Glassy ones have 0.15 to 0.4 of it, and some lie between.", "The hybrid's gaps of these glasses can miss those of real films by about 2 eV either way. Silica's is 9.9 eV against a measured 8.9 (Afanas'ev and Stesmans, 2000)."], "quench_ps": 13.8, "partly_crystallised": false, "density_g_cm3": 5.724, "optical_permittivity_zz": 3.928, "gap_ev": {"r2scan": 4.08, "hse06": 5.086, "dielectric_dependent_pbe0": 5.867, "dielectric_dependent_pbe0_with_vibrations": 5.276}, "cations": {"Al": {"anions_around": 4.125, "median_bond_angstrom": 1.779}, "La": {"anions_around": 6.531, "median_bond_angstrom": 2.485}}, "largest_force_left_ev_angstrom": 0.021, "structure_from_learned_potential": {"lattice_angstrom": [[11.806, 0.0, 0.0], [0.0, 11.806, 0.0], [0.0, 0.0, 11.806]], "sites_fractional": [["O", 0.6994, 0.3282, 0.5593], ["La", 0.295, 0.227, 0.7108], ["O", 0.1977, 0.9814, 0.0354], ["O", 0.6167, 0.1286, 0.8654], ["La", 0.1978, 0.4563, 0.9654], ["La", 0.921, 0.8688, 0.2331], ["O", 0.5883, 0.6821, 0.7005], ["La", 0.4259, 0.6287, 0.7926], ["O", 0.4985, 0.186, 0.336], ["O", 0.9102, 0.8784, 0.5812], ["La", 0.332, 0.0797, 0.4519], ["O", 0.8636, 0.0816, 0.8771], ["La", 0.6308, 0.3421, 0.208], ["O", 0.1302, 0.5542, 0.8089], ["O", 0.9088, 0.107, 0.6595], ["Al", 0.4465, 0.1305, 0.2047], ["La", 0.8534, 0.4104, 0.4789], ["La", 0.6035, 0.9178, 0.3434], ["O", 0.8039, 0.3387, 0.7817], ["La", 0.2051, 0.7966, 0.9472], ["O", 0.2994, 0.1095, 0.2344], ["O", 0.1437, 0.9662, 0.8062], ["La", 0.417, 0.614, 0.4567], ["Al", 0.9911, 0.6774, 0.0665], ["O", 0.109, 0.2758, 0.6559], ["O", 0.534, 0.0184, 0.1636], ["O", 0.3807, 0.8336, 0.0855], ["O", 0.989, 0.7315, 0.9287], ["O", 0.7707, 0.5356, 0.9124], ["La", 0.9715, 0.0432, 0.4931], ["La", 0.3291, 0.3526, 0.2681], ["O", 0.2969, 0.4885, 0.1416], ["Al", 0.6292, 0.5172, 0.975], ["O", 0.3278, 0.699, 0.2831], ["O", 0.3213, 0.3633, 0.8483], ["O", 0.0983, 0.7655, 0.1287], ["O", 0.0881, 0.7773, 0.3565], ["O", 0.9211, 0.2365, 0.3961], ["O", 0.8114, 0.775, 0.7849], ["La", 0.9848, 0.2301, 0.8063], ["La", 0.7095, 0.7896, 0.6022], ["La", 0.4916, 0.9738, 0.7903], ["Al", 0.5189, 0.8892, 0.0878], ["O", 0.4908, 0.4908, 0.5933], ["O", 0.5473, 0.4622, 0.8598], ["O", 0.2894, 0.6568, 0.6249], ["La", 0.7092, 0.1594, 0.6951], ["O", 0.1379, 0.1838, 0.9299], ["La", 0.6591, 0.4893, 0.6954], ["La", 0.5103, 0.319, 0.5037], ["O", 0.5952, 0.9116, 0.9631], ["O", 0.8003, 0.2193, 0.1828], ["O", 0.4116, 0.9232, 0.367], ["O", 0.8173, 0.5862, 0.6], ["O", 0.0743, 0.7392, 0.6826], ["O", 0.3054, 0.2735, 0.4972], ["O", 0.3072, 0.6273, 0.9589], ["La", 0.1297, 0.373, 0.4854], ["Al", 0.8637, 0.1416, 0.2911], ["O", 0.046, 0.542, 0.0909], ["O", 0.3561, 0.0248, 0.639], ["O", 0.1609, 0.994, 0.4906], ["Al", 0.1573, 0.6096, 0.6738], ["O", 0.3505, 0.8218, 0.8007], ["O", 0.6806, 0.3505, 0.0043], ["La", 0.2335, 0.8712, 0.644], ["O", 0.2575, 0.4916, 0.3969], ["Al", 0.8021, 0.3845, 0.9239], ["La", 0.9749, 0.7051, 0.4936], ["O", 0.0661, 0.5316, 0.5857], ["La", 0.7048, 0.64, 0.2804], ["O", 0.822, 0.7659, 0.3725], ["O", 0.5893, 0.7322, 0.4255], ["O", 0.5009, 0.2392, 0.6887], ["La", 0.2596, 0.8747, 0.246], ["O", 0.9338, 0.3497, 0.9798], ["O", 0.9996, 0.4991, 0.3575], ["La", 0.4909, 0.2761, 0.9104], ["O", 0.1257, 0.322, 0.2148], ["La", 0.4326, 0.635, 0.1179], ["O", 0.8585, 0.6882, 0.1357], ["O", 0.3525, 0.1011, 0.8706], ["O", 0.7697, 0.4481, 0.3088], ["O", 0.9891, 0.0643, 0.2463], ["O", 0.4952, 0.4523, 0.3355], ["La", 0.1265, 0.1429, 0.1334], ["La", 0.1523, 0.5988, 0.2644], ["La", 0.9391, 0.9236, 0.7766], ["La", 0.7354, 0.765, 0.9756], ["O", 0.6414, 0.9732, 0.6492], ["Al", 0.2145, 0.0569, 0.9066], ["O", 0.8211, 0.9196, 0.0726], ["O", 0.6124, 0.5242, 0.1264], ["O", 0.5656, 0.6573, 0.9587], ["O", 0.4608, 0.2526, 0.1179], ["La", 0.9413, 0.3968, 0.1858], ["La", 0.9317, 0.6084, 0.7848], ["O", 0.5996, 0.7949, 0.1782], ["La", 0.735, 0.0813, 0.0189], ["O", 0.7918, 0.0245, 0.3497]]}, "structure_after_r2scan": {"lattice_angstrom": [[11.916, -0.161, -0.087], [-0.161, 11.83, -0.195], [-0.087, -0.195, 11.573]], "sites_fractional": [["O", 0.6916, 0.3405, 0.5553], ["La", 0.2829, 0.2186, 0.707], ["O", 0.1949, 0.9893, 0.0363], ["O", 0.6246, 0.1257, 0.8447], ["La", 0.1918, 0.4445, 0.9632], ["La", 0.898, 0.886, 0.2335], ["O", 0.593, 0.6974, 0.7122], ["La", 0.4218, 0.6178, 0.7859], ["O", 0.5052, 0.1994, 0.3342], ["O", 0.0013, 0.8944, 0.5917], ["La", 0.353, 0.0852, 0.4591], ["O", 0.8925, 0.0948, 0.9077], ["La", 0.6318, 0.3435, 0.2132], ["O", 0.1071, 0.5091, 0.8007], ["O", 0.8863, 0.0964, 0.6696], ["Al", 0.45, 0.1342, 0.202], ["La", 0.8549, 0.4237, 0.4844], ["La", 0.6042, 0.9236, 0.3563], ["O", 0.8017, 0.3372, 0.7753], ["La", 0.22, 0.8031, 0.9424], ["O", 0.3045, 0.1245, 0.2344], ["O", 0.149, 0.9648, 0.8054], ["La", 0.409, 0.6165, 0.457], ["Al", 0.9902, 0.6905, 0.0816], ["O", 0.0958, 0.2201, 0.6245], ["O", 0.5356, 0.0221, 0.1672], ["O", 0.3777, 0.8345, 0.0839], ["O", 0.009, 0.7432, 0.9421], ["O", 0.7658, 0.5356, 0.9117], ["La", 0.0044, 0.0682, 0.5085], ["La", 0.3344, 0.3517, 0.2606], ["O", 0.2953, 0.4843, 0.1358], ["Al", 0.6269, 0.5121, 0.9771], ["O", 0.3351, 0.696, 0.2811], ["O", 0.3223, 0.3588, 0.8414], ["O", 0.0757, 0.7789, 0.1778], ["O", 0.1563, 0.748, 0.428], ["O", 0.9237, 0.248, 0.407], ["O", 0.8212, 0.7879, 0.7863], ["La", 0.979, 0.2351, 0.8038], ["La", 0.7088, 0.7876, 0.6015], ["La", 0.4802, 0.967, 0.7727], ["Al", 0.5155, 0.8929, 0.0885], ["O", 0.4951, 0.5037, 0.6024], ["O", 0.5491, 0.4521, 0.8563], ["O", 0.2821, 0.6164, 0.6316], ["La", 0.6976, 0.1571, 0.6649], ["O", 0.1441, 0.1924, 0.925], ["La", 0.6653, 0.4982, 0.7007], ["La", 0.5001, 0.3342, 0.5062], ["O", 0.5832, 0.9126, 0.956], ["O", 0.8008, 0.2235, 0.1886], ["O", 0.417, 0.9258, 0.3713], ["O", 0.821, 0.5943, 0.6075], ["O", 0.0757, 0.705, 0.6904], ["O", 0.299, 0.276, 0.4934], ["O", 0.2985, 0.623, 0.9494], ["La", 0.1239, 0.3557, 0.4606], ["Al", 0.8617, 0.1499, 0.3014], ["O", 0.0449, 0.5543, 0.091], ["O", 0.3354, 0.0109, 0.6379], ["O", 0.1807, 0.9964, 0.437], ["Al", 0.1476, 0.5741, 0.6714], ["O", 0.346, 0.8127, 0.788], ["O", 0.6845, 0.349, 0.0052], ["La", 0.2098, 0.857, 0.6208], ["O", 0.2584, 0.4838, 0.393], ["Al", 0.8002, 0.3864, 0.9202], ["La", 0.9846, 0.7015, 0.4946], ["O", 0.0529, 0.4988, 0.5755], ["La", 0.7028, 0.6453, 0.2791], ["O", 0.8286, 0.7742, 0.3876], ["O", 0.5923, 0.7304, 0.4283], ["O", 0.4848, 0.2191, 0.6686], ["La", 0.2515, 0.8726, 0.2735], ["O", 0.9339, 0.3619, 0.9748], ["O", 0.9954, 0.5147, 0.3506], ["La", 0.4917, 0.2676, 0.9023], ["O", 0.1192, 0.3245, 0.2249], ["La", 0.4297, 0.6372, 0.1141], ["O", 0.8492, 0.6981, 0.1301], ["O", 0.3543, 0.0997, 0.8692], ["O", 0.7706, 0.4586, 0.3074], ["O", 0.9842, 0.0724, 0.2587], ["O", 0.4925, 0.4613, 0.3388], ["La", 0.1231, 0.1399, 0.1404], ["La", 0.1598, 0.5941, 0.2669], ["La", 0.9506, 0.935, 0.7943], ["La", 0.7201, 0.7703, 0.9674], ["O", 0.6217, 0.9691, 0.6053], ["Al", 0.2156, 0.0626, 0.9076], ["O", 0.8079, 0.9286, 0.0699], ["O", 0.6058, 0.5219, 0.1289], ["O", 0.5628, 0.6486, 0.9579], ["O", 0.4681, 0.2503, 0.1097], ["La", 0.9375, 0.4039, 0.1825], ["La", 0.9368, 0.614, 0.8017], ["O", 0.599, 0.7988, 0.1748], ["La", 0.7341, 0.0918, 0.0144], ["O", 0.7839, 0.0341, 0.3534]]}, "run_times": ["r²SCAN and HSE06 on the channel's crystal in our DFT code (8 atoms): 279 s on 16 vCPUs (AMD EPYC).", "melt, quench and vibrations of the glass with PET-MAD, 6 runs (100 atoms): 1,351 to 2,062 s each on 4 vCPUs (AMD EPYC).", "r²SCAN relaxation of the glass in our DFT code, 6 runs (100 atoms): 191 to 629 s each on 16 vCPUs (AMD EPYC, Intel Xeon).", "levels of the glass in our DFT code, once with HSE06 and twice with dielectric-dependent PBE0, 6 runs (100 atoms): 270 to 634 s each on 16 vCPUs (AMD EPYC, Intel Xeon).", "melt and quench of the insulator on the channel with PET-MAD, 10 runs (235 atoms): 1,203 to 5,766 s each on 16 vCPUs (AMD EPYC).", "r²SCAN relaxation of the stack in our DFT code, 10 runs (235 atoms): 320 to 634 s each on 16 vCPUs (AMD EPYC, Intel Xeon)."]}